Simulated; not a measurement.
{"formula": "PbTi3O7", "space_group": "P2_1/m", "property": "phonon spectrum", "method": {"name": "harmonic phonons by finite displacements in r²SCAN", "program": "The DFT code for the forces and phonopy 4.13 for the interpolation, with our own scripts for the force constants and sums", "known_error": "In our tests of r²SCAN on insulators without moments, the highest optical frequency at Γ, without any longitudinal shift, was typically 1.3% from the measured one (91 crystals) and the entropy at 298 K 1.2% (62), with nine in ten within about 6 and 4%, but one soft polar mode was 30% too low."}, "notes": ["The force constants are from frozen waves at 12 distinct wavevectors, on a superlattice that is at least 13 Å across.", "The LO–TO splitting is from Born charges and ε∞ found by perturbation theory with r²SCAN.", "The optical frequencies at Γ are without the shift of the longitudinal modes.", "The sums over the modes are given whether or not the crystal survives to each temperature, and leave out anharmonicity and thermal expansion.", "An instability between the calculated wavevectors could be missed, as could a weak one to a uniform strain.", "The Debye temperature is that of a Debye spectrum with the same mean frequency, and can lie far from the usual one, which rests on the sound waves.", "The dispersion's lines are in the reciprocal axes of the conventional cell, and run from Γ up to the wave that doubles the primitive cell. A point with * is interpolated, which is least sure for the lowest branches, and can make a real mode imaginary. At ζ = 0 the longitudinal modes have their shift for that direction.", "Wavevectors q are in the reciprocal axes of the conventional cell.", "The vibrations are calculated without spin–orbit coupling, which can shift them with such heavy atoms.", "The remaining notes are on the crystal's structure and ground state.", "The gap in r²SCAN is typically 20 to 30% too narrow, by our tests."], "values": {"has_imaginary_modes": false, "highest_frequency_cm-1": 926, "optical_frequencies_at_gamma_cm-1": [53, 56, 57, 74, 79, 95, 107, 126, 130, 145, 158, 158, 177, 188, 194, 199, 202, 215, 227, 229, 249, 250, 258, 263, 268, 279, 294, 298, 298, 303, 314, 316, 322, 325, 327, 328, 361, 384, 387, 391, 392, 411, 421, 424, 428, 443, 463, 481, 486, 493, 502, 506, 555, 581, 603, 605, 612, 642, 670, 692, 768, 818, 824], "highest_longitudinal_frequency_at_gamma_cm-1": 906, "frequencies_at_zone_boundary_cm-1": {"q = (0, 0, 1/2)": [35, 42, 51, 51, 57, 67, 76, 91, 100, 111, 113, 128, 129, 151, 167, 171, 188, 191, 192, 204, 208, 228, 235, 248, 250, 258, 270, 275, 286, 293, 301, 308, 312, 320, 322, 323, 326, 337, 345, 363, 384, 391, 394, 415, 422, 429, 430, 437, 455, 468, 476, 489, 502, 508, 555, 579, 586, 603, 605, 612, 664, 678, 756, 775, 818, 846], "q = (1/2, 0, 1/2)": [40, 52, 53, 59, 69, 85, 106, 108, 114, 125, 135, 136, 153, 173, 174, 183, 185, 206, 210, 219, 223, 234, 255, 255, 256, 258, 277, 277, 281, 281, 283, 292, 292, 294, 300, 318, 329, 337, 352, 369, 389, 390, 391, 412, 422, 435, 436, 439, 454, 470, 476, 480, 482, 516, 543, 561, 568, 603, 609, 622, 671, 706, 743, 744, 810, 925], "q = (1/2, 0, 0)": [40, 52, 52, 61, 76, 85, 93, 100, 119, 125, 140, 144, 156, 158, 171, 185, 186, 203, 219, 221, 236, 237, 248, 254, 256, 257, 273, 277, 279, 280, 288, 294, 294, 299, 301, 309, 317, 323, 351, 370, 378, 387, 405, 411, 423, 424, 434, 442, 447, 477, 481, 482, 493, 507, 542, 561, 587, 603, 609, 624, 661, 708, 734, 741, 817, 926], "q = (0, 1/2, 0)": [56, 56, 68, 68, 96, 96, 122, 122, 132, 132, 149, 149, 172, 172, 189, 189, 211, 211, 233, 233, 253, 253, 272, 272, 299, 299, 306, 306, 326, 326, 330, 330, 348, 348, 366, 366, 383, 383, 391, 391, 394, 394, 424, 424, 442, 442, 452, 452, 457, 457, 506, 506, 529, 529, 561, 561, 602, 602, 630, 630, 750, 750, 789, 789, 820, 820], "q = (0, 1/2, 1/2)": [57, 57, 68, 68, 95, 95, 118, 118, 134, 134, 149, 149, 167, 167, 193, 193, 211, 211, 239, 239, 252, 252, 268, 268, 301, 301, 309, 309, 318, 318, 330, 330, 349, 349, 372, 372, 378, 378, 385, 385, 393, 393, 423, 423, 439, 439, 451, 451, 477, 477, 497, 497, 532, 532, 559, 559, 602, 602, 630, 630, 750, 750, 789, 789, 820, 820], "q = (1/2, 1/2, 0)": [59, 59, 65, 65, 88, 88, 135, 135, 153, 153, 163, 163, 190, 190, 203, 203, 219, 219, 231, 231, 246, 246, 256, 256, 274, 274, 284, 284, 337, 337, 341, 341, 354, 354, 363, 363, 386, 386, 396, 396, 408, 408, 423, 423, 443, 443, 455, 455, 461, 461, 500, 500, 522, 522, 562, 562, 602, 602, 616, 616, 740, 740, 791, 791, 844, 844], "q = (1/2, 1/2, 1/2)": [59, 59, 65, 65, 88, 88, 136, 136, 155, 155, 164, 164, 193, 193, 201, 201, 217, 217, 231, 231, 248, 248, 256, 256, 271, 271, 281, 281, 334, 334, 344, 344, 361, 361, 367, 367, 376, 376, 389, 389, 413, 413, 421, 421, 442, 442, 460, 460, 476, 476, 488, 488, 523, 523, 560, 560, 602, 602, 617, 617, 740, 740, 791, 791, 844, 844]}, "dispersion_cm-1": {"(ζ, 0, 0)": {"ζ = 0": [0, 0, 0, 53, 56, 57, 74, 87, 95, 107, 126, 130, 158, 158, 160, 177, 188, 194, 199, 202, 215, 227, 249, 250, 256, 258, 268, 279, 286, 294, 298, 303, 314, 315, 320, 322, 325, 327, 333, 361, 384, 388, 391, 392, 421, 424, 428, 443, 463, 481, 486, 493, 502, 503, 555, 581, 581, 603, 612, 617, 670, 679, 731, 768, 818, 902], "ζ = 1/4*": [34, 40, 53, 56, 64, 72, 79, 98, 112, 117, 129, 130, 157, 159, 166, 178, 187, 193, 208, 216, 227, 235, 238, 251, 255, 258, 273, 276, 285, 288, 292, 300, 307, 307, 313, 316, 319, 338, 345, 351, 375, 390, 394, 405, 424, 426, 431, 442, 458, 477, 480, 493, 495, 507, 554, 558, 601, 603, 608, 610, 662, 701, 726, 761, 815, 916], "ζ = 1/2": [40, 52, 52, 61, 76, 85, 93, 100, 119, 125, 140, 144, 156, 158, 171, 185, 186, 203, 219, 221, 236, 237, 248, 254, 256, 257, 273, 277, 279, 280, 288, 294, 294, 299, 301, 309, 317, 323, 351, 370, 378, 387, 405, 411, 423, 424, 434, 442, 447, 477, 481, 482, 493, 507, 542, 561, 587, 603, 609, 624, 661, 708, 734, 741, 817, 926]}, "(0, ζ, 0)": {"ζ = 0": [0, 0, 0, 53, 57, 66, 74, 79, 95, 107, 126, 130, 145, 158, 159, 177, 188, 199, 202, 215, 221, 227, 229, 249, 250, 263, 266, 279, 294, 298, 298, 303, 314, 316, 318, 325, 327, 328, 341, 361, 384, 387, 391, 411, 413, 421, 424, 443, 463, 481, 486, 493, 502, 506, 555, 581, 603, 605, 612, 642, 670, 692, 759, 768, 818, 824], "ζ = 1/4": [50, 54, 56, 66, 78, 94, 102, 113, 122, 142, 153, 164, 171, 187, 189, 192, 199, 210, 216, 225, 241, 241, 256, 260, 272, 287, 289, 296, 297, 310, 313, 315, 326, 330, 330, 341, 343, 359, 369, 380, 394, 397, 403, 410, 424, 439, 450, 456, 458, 464, 475, 487, 519, 526, 548, 571, 582, 592, 629, 639, 714, 757, 775, 788, 819, 827], "ζ = 1/2": [56, 56, 68, 68, 96, 96, 122, 122, 132, 132, 149, 149, 172, 172, 189, 189, 211, 211, 233, 233, 253, 253, 272, 272, 299, 299, 306, 306, 326, 326, 330, 330, 348, 348, 366, 366, 383, 383, 391, 391, 394, 394, 424, 424, 442, 442, 452, 452, 457, 457, 506, 506, 529, 529, 561, 561, 602, 602, 630, 630, 750, 750, 789, 789, 820, 820]}, "(0, 0, ζ)": {"ζ = 0": [0, 0, 0, 53, 56, 57, 74, 84, 95, 107, 126, 130, 146, 158, 158, 177, 188, 194, 199, 215, 227, 227, 230, 249, 250, 258, 263, 268, 279, 294, 298, 298, 303, 314, 322, 325, 327, 327, 361, 382, 384, 390, 392, 408, 421, 424, 428, 443, 463, 467, 481, 489, 497, 502, 555, 580, 581, 603, 612, 615, 665, 670, 767, 768, 818, 845], "ζ = 1/4*": [25, 26, 43, 52, 56, 60, 77, 87, 97, 100, 119, 130, 143, 153, 166, 178, 188, 191, 193, 208, 212, 227, 232, 250, 250, 258, 269, 277, 279, 292, 300, 303, 308, 317, 322, 324, 326, 329, 355, 372, 383, 393, 396, 407, 423, 427, 429, 441, 457, 469, 477, 489, 500, 506, 555, 580, 582, 603, 610, 612, 664, 674, 760, 773, 818, 846], "ζ = 1/2": [35, 42, 51, 51, 57, 67, 76, 91, 100, 111, 113, 128, 129, 151, 167, 171, 188, 191, 192, 204, 208, 228, 235, 248, 250, 258, 270, 275, 286, 293, 301, 308, 312, 320, 322, 323, 326, 337, 345, 363, 384, 391, 394, 415, 422, 429, 430, 437, 455, 468, 476, 489, 502, 508, 555, 579, 586, 603, 605, 612, 664, 678, 756, 775, 818, 846]}}, "density_of_states": {"bin_width_cm-1": 50, "percent_of_modes": [1, 9, 6, 8, 10, 10, 10, 8, 9, 7, 4, 4, 3, 1, 2, 3, 2, 1, 0]}, "mean_frequency_cm-1": 355, "mean_frequency_by_element_cm-1": {"Pb": 75, "Ti": 306, "O": 416}, "debye_temperature_of_the_mean_frequency_K": 681, "widest_gap_cm-1": 0, "zero_point_energy_meV_per_atom": 66.1, "vibrational_free_energy_meV_per_atom": {"50 K": 66, "100 K": 64, "200 K": 55, "298 K": 38, "600 K": -50, "1000 K": -222}, "vibrational_entropy_J_per_K_mol_atoms": {"50 K": 1.6, "100 K": 5.1, "200 K": 13.0, "298 K": 19.9, "600 K": 34.9, "1000 K": 47.0}, "isochoric_heat_capacity_J_per_K_mol_atoms": {"50 K": 3.0, "100 K": 7.7, "200 K": 15.2, "298 K": 19.1, "600 K": 23.1, "1000 K": 24.3}, "isochoric_specific_heat_at_298_K_J_per_g_K": 0.455, "mean_on_site_force_constant_N_per_m": {"Pb": 99, "Ti": 341, "O": 197}, "rms_displacement_along_one_axis_at_298_K_Å": {"Pb": 0.095, "Ti": 0.068, "O": 0.081}, "rms_displacement_along_one_axis_at_0_K_Å": {"Pb": 0.036, "Ti": 0.04, "O": 0.057}, "rms_displacement_by_axis_at_298_K_Å": {"Pb": {"a": 0.102, "b": 0.096, "c": 0.089}, "Ti": {"a": 0.069, "b": 0.066, "c": 0.069}, "O": {"a": 0.08, "b": 0.084, "c": 0.079}}}, "structure": {"cell": {"a": 6.608, "b": 3.805, "c": 10.756, "beta": 98.2}, "sites": [["Pb", "2e", 0.0043, 0.25, 0.1503], ["Ti", "2e", 0.2537, 0.25, 0.6553], ["Ti", "2e", 0.5516, 0.25, 0.8986], ["Ti", "2e", 0.6942, 0.25, 0.5653], ["O", "2e", 0.2505, 0.25, 0.8237], ["O", "2e", 0.3556, 0.25, 0.4788], ["O", "2e", 0.4739, 0.25, 0.0732], ["O", "2e", 0.566, 0.25, 0.7143], ["O", "2e", 0.7444, 0.25, 0.383], ["O", "2e", 0.8324, 0.25, 0.9443], ["O", "2e", 0.9552, 0.25, 0.6291]], "relaxed_in": "r²SCAN", "starting_structure": "a calculated one from the Materials Project"}, "ground_state": {"method": "r²SCAN", "program": "dft", "energy_above_hull_meV_per_atom": 0, "magnetic_order": "none"}, "notes_on_the_results": {"notes": ["The zone's boundary is listed only where a wave doubles the cell. The softest mode there has 91% of its kinetic energy on Pb, and moves the atoms mostly along b. Pb moves furthest.", "The spectrum has no gap wider than 6 cm⁻¹."]}, "run_times": {"this_property": ["r²SCAN single point, 247 runs: from 11 s (22 atoms, 96 k-points) to 2.7 min (88 atoms, 24 k-points) on 16 vCPUs (AMD EPYC), summing to 3.6 h.", "r²SCAN DFPT permittivity and Born charges with their ground state (22 atoms, 60 k-points, further k-points of its own for the field's response): 40 s on 4 vCPUs (AMD EPYC 9R45).", "phonopy, phonon spectrum and thermal properties from given force constants (22 atoms): 8 s on 4 vCPUs (AMD EPYC).", "phonopy, phonon density of states from given force constants (22 atoms): 5 s on 4 vCPUs (AMD EPYC).", "phonopy, phonon dispersion from given force constants (22 atoms): 3 s on 4 vCPUs (AMD EPYC).", "Together these used 57 vCPU-hours."]}}